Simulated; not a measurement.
{"formula": "Y2AlSe", "space_group": "Cmcm", "property": "relaxed structure and formation energy", "method": {"name": "r²SCAN", "program": "dft", "known_error": "On compounds other than oxides and halides in our tests, it missed measured formation enthalpies by 0.06 eV per atom and volumes by 1.6% on average. Its competing phases and elements may have used any of our builds. Put on one zero, their energies agreed within 0.13 meV per atom in nine of ten, but about one magnetic run in fifty ended in another state."}, "notes": ["A learned potential took the relaxation's first steps, and DFT finished it. No distortion of lower symmetry was looked for, except any that an order of spins or orbitals brings, so the crystal may be unstable against one.", "The hull is built from a list of measured and predicted phases of these elements, in the same method. Most of those were relaxed by a learned potential and then loosely by DFT, which in a few left the potential's cell as it was.", "In our tests the cohesive energies of 22 transition metals missed by 0.4 eV per atom on average, and a compound carries its elements' errors in proportion.", "The states at the Fermi level are averaged over about 0.1 eV.", "A label such as Y1 counts that element's sites, in the structure's order.", "The formation energy is relative to hcp Y (ferromagnetic in r²SCAN, unlike the real metal; the moments lower that metal by about 40 meV per Y atom), fcc Al and trigonal Se.", "Our list of phases has no other structure of this formula, so none was compared."], "structure": {"cell": {"a": 4.271, "b": 22.517, "c": 4.099}, "sites": [["Y", "4c", 0, 0.0669, 0.25], ["Y", "4c", 0, 0.3213, 0.25], ["Al", "4c", 0, 0.4619, 0.25], ["Se", "4c", 0, 0.1932, 0.25]], "relaxed_in": "r²SCAN", "before_relaxation": {"source": "a calculated one from the Alexandria database", "space_group": "Cmcm", "cell": {"a": 4.289, "b": 22.58, "c": 4.085}, "sites": [["Y", "4c", 0, 0.0672, 0.25], ["Y", "4c", 0, 0.321, 0.25], ["Al", "4c", 0, 0.4614, 0.25], ["Se", "4c", 0, 0.1932, 0.25]]}}, "values": {"formation_energy_eV_per_atom": -1.296, "energy_above_hull_meV_per_atom": 0, "cohesive_energy_eV_per_atom": 4.89, "band_gap_eV": 0.0, "states_at_fermi_level_per_eV_per_atom": 0.42, "unenhanced_sommerfeld_coefficient_mJ_per_K2_per_mol_of_atoms": 0.99, "density_g_per_cm3": 4.78, "volume_Å3_per_atom": 24.64, "magnetic_order": "none", "dimensions_of_bonding": 3, "is_polar": false, "nearest_neighbours_Å": {"Al–Al": 2.67, "Y–Se": 2.84}, "neighbours": {"Y1": "1 Se at 2.84 Å, 6 Al (4 at 3.03 and 2 at 3.19 Å) and 2 Y at 3.64 Å", "Y2": "5 Se (1 at 2.88 and 4 at 2.98 Å) and 1 Al at 3.17 Å", "Al": "2 Al at 2.67 Å (100° apart) and 7 Y (4 at 3.03, 1 at 3.17 and 2 at 3.19 Å)", "Se": "6 Y (1 at 2.84, 1 at 2.88 and 4 at 2.98 Å) [SeY₆ octahedron, angles 84 to 96°]"}, "lowest_mixture_of_other_formulas": [{"formula": "Y5AlSe4", "space_group": "I4/m", "share_of_atoms": 0.625, "formation_energy_eV_per_atom": -1.724, "structure_is_from": "Alexandria"}, {"formula": "YAl", "space_group": "Pbcm", "share_of_atoms": 0.375, "formation_energy_eV_per_atom": -0.479, "structure_is_by_analogy": true}], "energy_above_that_mixture_meV_per_atom": -39}, "notes_on_the_results": {"notes": ["Through its 1 Se, Y1 shares corners with 5 Y (Y–Se–Y 84 to 180°). Through its 5 Se, Y2 shares edges with 8 Y, and corners with 9 Y (Y–Se–Y 84 to 180°). That count leaves out Al.", "The relaxed crystal is itself among the listed phases, one from Alexandria.", "No lower state came from starting with parallel or opposed spins."]}, "run_times": {"relaxation_and_ground_state": ["The learned potential PET-MAD, first guess at the structure, which DFT may not use (8 atoms): 9 s on 4 vCPUs (AMD EPYC).", "r²SCAN single point, 15 runs: from 7 s (8 atoms, 270 k-points, light settings) to 75 s (8 atoms, 168 k-points, spin-polarised, light settings) on 4 vCPUs, summing to 5.1 min.", "r²SCAN relaxation, 2 runs (8 atoms, 5 steps): 17 s (243 k-points) and 34 s (480 k-points) on 4 vCPUs (Intel Xeon).", "r²SCAN single point with band energies (8 atoms, 270 k-points, bands at 214 k-points): 11 s on 4 vCPUs (AMD EPYC 9R05).", "Together these used 25 vCPU-minutes."]}}